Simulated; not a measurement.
{"formula": "K3Y2PuSe6", "space_group": "C2/m", "property": "magnetic ordering temperature, exchange couplings and magnons", "method": {"name": "r²SCAN+rVV10 fit to collinear orders' energies, with a classical Monte Carlo", "program": "The DFT code and UppASD 6.0.2", "known_error": "Our tests had too few crystals with such spins to give its error."}, "notes": ["These values belong to the calculated collinear order, which may well not be the real one, and another order would have others.", "The couplings are from the energies of collinear orders, with the relaxed crystal held. 10 runs were made, in cells of up to 24 atoms. The k-meshes have 30 to 32 points.", "The Curie–Weiss temperature is much rougher than an ordering temperature, and can have the wrong sign where couplings compete.", "With the same couplings, quantum spins S would have mean-field and Curie–Weiss temperatures (S + 1)/S times as large as these classical ones.", "The remaining notes are on the crystal's structure and ground state.", "A partly filled 5f shell has several states in r²SCAN, and a calculation can end in one that is up to 0.1 eV per atom above the lowest, with another gap and another ranking of the magnetic orders.", "r²SCAN puts the filled 5f levels of plutonium too high and the empty ones too low, so the real gap may be much wider than r²SCAN's.", "With spin–orbit coupling a gap in r²SCAN+rVV10 is usually too narrow, so it needn't be nearer the real one than the gap without.", "r²SCAN+rVV10 can choose the wrong magnetic order, or give one to a crystal that really has none."], "caution": "Some of these results are doubtful; see the notes after them.", "values": {"curie_temperature_K": null}, "structure": {"cell": {"a": 7.321, "b": 12.634, "c": 7.922, "beta": 107.92}, "sites": [["K", "2a", 0, 0, 0], ["K", "4g", 0, 0.3342, 0], ["Y", "4h", 0, 0.1667, 0.5], ["Pu", "2d", 0, 0.5, 0.5], ["Se", "4i", 0.2306, 0, 0.7087], ["Se", "8j", 0.239, 0.3309, 0.7087]], "relaxed_in": "r²SCAN+rVV10", "starting_structure": "a calculated one from the Alexandria database"}, "ground_state": {"method": "r²SCAN+rVV10", "program": "dft", "energy_above_hull_meV_per_atom": 1, "magnetic_order": "ferromagnetic", "kind_of_order_is_decided_in_this_method": false}, "notes_on_the_results": {"notes": ["The fit is too poor for any of the figures below to be given as a value. Such a misfit comes from couplings of more than two spins, from orbitals that are filled differently in different orders, or from longer couplings than could be fitted.", "They are fitted to E = −Σ J e·e over pairs of unit vectors, so a positive J favours parallel spins. There are 4 couplings, out to 9.0 Å, which take in those of longer bonds. Of the couplings, 3 are too small to tell from none, and taken as none. The fit misses the energies by 0.04 meV per spin, where those energies span 0.12 meV per spin. The spins are Pu 5.0 μB, by the orders' net moments. Spin–orbit coupling is left out, and the functional describes the f moments of Pu badly, so what follows may be far from the truth.", "The chief couplings in meV, each with the first atom's number of such neighbours: Pu–Pu −0.02 (4 at 7.30 Å).", "All of one atom's couplings add up to: Pu −0.08 meV.", "Cooled in UppASD, the model ends in a spiral or canted state, 0.08 meV per spin below this order. In that state the Pu–Pu pairs at 7.30 Å that are parallel in this order have a mean cosine of −1.00.", "In a classical Monte Carlo (UppASD) the cooled state orders at 0.13 K, against 0.31 K in mean field. That state isn't the collinear order that was calculated. In one direction its order has next to no stiffness, since its layers or chains are hardly coupled or since couplings cancel, and a lone layer or chain of such spins never quite orders. So the Monte Carlo's figure is only an estimate: the temperature at which the order spreads across the finite sample that was simulated, or across one of its layers. Whether and where the real crystal orders would depend on its anisotropy and on quantum fluctuations, which are left out. The Curie–Weiss temperature is −0.31 K for these classical spins.", "The remaining notes are on the crystal's structure and ground state.", "The ground state's moments on plutonium are the spins alone, without the orbital moments that spin–orbit coupling brings. The real moments on plutonium, and their order, may be quite different, or they may vanish.", "The magnetic order is undecided, since the lowest states are too close to rank with confidence. The spins lie 7.3 Å or more apart and hardly couple, so they would be paramagnetic at all but the lowest temperatures."]}, "run_times": {"this_property": ["r²SCAN+rVV10 single point, 10 runs (24 atoms, spin-polarised): from 2.3 min to 11 min (both of those: 32 k-points) on 16 vCPUs (Intel Xeon), summing to 41 min.", "UppASD, classical Heisenberg Monte Carlo temperature scan with the model's ground state (1 spin and 2 couplings per cell, supercells of some thousands of spins): 39 s on 16 vCPUs (Intel Xeon).", "Together these used 11 vCPU-hours."]}}